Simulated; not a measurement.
{"formula": "La2S3", "space_group": "Pnma", "property": "point defect", "of": {"defect": "O on S's site", "site": ["S", "4c", 0.0103, 0.25, 0.3903]}, "method": {"name": "r²SCAN+rVV10 supercell at one k-point, searched from several starting structures in PBEsol, corrected for its size, and set against HSE06's band edges", "program": "VASP 6.6.1, with our DFT code for the band edges and the permittivity, and pydefect 0.10.1 for the correction", "known_error": "This sort of defect wasn't checked systematically, but donors' levels deeper than 0.1 eV were 0.4 eV from measured ones on average, and anion vacancies' 0.6 eV, and localised holes were up to 0.8 eV too deep; formation energies were 0.5 eV off for Schottky and Frenkel pairs, nearly all in halides, and a like calculation of neutral oxygen vacancies was 0.8 eV off."}, "notes": ["Charges from +2 to −2 were calculated, in a supercell of 80 atoms whose images lie 11.2 Å apart. There, at one mean-value k-point, away from Γ, VASP relaxed 19 defect structures with PBEsol, and then, with r²SCAN+rVV10, the best at each charge that the defect held. A relaxation stops, often at its first step in the second functional, once it is predicted to gain under 4 meV more in the first or 8 meV in the second, and that gain is counted. One that runs out of steps may have up to 50 meV left. The size correction (after Kumagai and Oba) uses a static permittivity of 18 to 20 by axis. Of three sites it is on the one that is lowest at a charge of 0, by 0.13 and 0.44 eV in PBEsol. Its other charges were started only there, and on another site its levels may differ.", "O₂ is taken as no richer than at 1000 K and 1 bar, and all else is at 0 K.", "An electron that might trap itself beside it wasn't sought. Only the nearest neighbours are listed, so longer bonds may be left out.", "The remaining notes are on the crystal's structure and ground state.", "The gap in r²SCAN+rVV10 is typically 20 to 30% too narrow, by our tests."], "caution": "Some of these results are doubtful; see the notes after them.", "structure": {"cell": {"a": 7.587, "b": 4.15, "c": 15.844}, "sites": [["La", "4c", 0.145, 0.25, 0.2045], ["La", "4c", 0.2645, 0.25, 0.9558], ["S", "4c", 0.0103, 0.25, 0.3903], ["S", "4c", 0.1462, 0.25, 0.7802], ["S", "4c", 0.3714, 0.25, 0.567]], "relaxed_in": "r²SCAN+rVV10", "starting_structure": "a measured one from the Crystallography Open Database"}, "values": {"host_band_gap_eV": 1.73, "stable_charges": [1, 0], "transition_levels": [{"charges": "+1/0", "above_valence_band_eV": 0.26, "below_conduction_band_eV": 1.47, "kind": "hole localised at the defect"}], "formation_energy_with_fermi_level_at_valence_band_top_eV": {"+2": 1.89, "+1": 1.1, "0": 1.36}, "formation_energy_with_fermi_level_in_mid_gap_eV": 1.36, "growth_for_these_energies": {"favours_the_defect": "most", "chemical_potentials_from_elements_at_0_K_eV": {"O": -3.19, "S": -0.41}, "in_equilibrium_with": ["solid La₁₀OS₁₄ from the Materials Project"]}, "unpaired_electrons": {"+1": 1, "0": 0}, "capture_of_a_carrier": {"charge_before": 1, "captures": "electron", "zero_phonon_line_eV": 1.47, "relaxation_energy_eV": 0.74, "mean_phonon_energy_meV": 32, "huang_rhys_factor": 23.5, "classical_barrier_to_nonradiative_capture_eV": 0.18, "emission_peak_if_radiative_eV": 0.72, "emission_width_at_300_K_eV": 0.49}}, "ground_state": {"method": "r²SCAN+rVV10", "program": "our DFT code", "energy_above_hull_meV_per_atom": 0, "magnetic_order": "none"}, "notes_on_the_results": {"notes": ["Aligned by the mean electrostatic potential, HSE06's valence-band top lies 0.32 eV below r²SCAN+rVV10's, and its conduction-band bottom 0.12 eV above r²SCAN+rVV10's, whose gap is 1.29 eV with the supercell's settings. Unless it is said below, a deep level stays put while those edges move, so its depth changes by that edge's shift.", "At the level (+1/0) the hole is localised on a pair of S that were 3.14 Å apart. Its energy is taken from the orbital that it empties, in the distorted cell with that orbital filled, since r²SCAN would spread it out, and moves with the valence-band top from r²SCAN to HSE06.", "At a charge of 0, it has 3 La at 2.30 to 2.42 Å, where S had 5 La at 2.88 to 3.15 Å (of which 2 La are now 4.03 to 4.12 Å away), and lies 0.9 Å off the site. At a charge of +1 the defect has the localised hole. It is shared by two S, which close from 3.14 to 2.76 Å and hold 38% and 30% of its orbital.", "At a charge of +2 it or the atoms near it can rearrange, but the best such structure that was found misses being stable by 0.80 eV where it comes nearest: it has 1 S at 1.69 Å and 2 La at 2.45 Å, where S had 5 La at 2.88 to 3.15 Å (of which 3 La are now 3.70 to 4.61 Å away), and lies 1.8 Å off the site.", "At a charge of +1 the defect can capture an electron from the conduction-band bottom, which frees 1.47 eV. The atoms then move, by 3.8 amu^½ Å in mass-weighted distance, and give 0.74 eV to phonons, so the emission peaks at 0.72 eV. Of that relaxation, 0.11 eV is the correction for the cell's size, mostly for the ions' polarisation beyond it. The motion and its forces are only those within the cell. By the forces that set off that motion, the phonons' mean energy is 32 meV, and so the Huang–Rhys factor is 24. That makes the band 0.36 eV wide at half its height in the cold, and 0.49 eV at 300 K. The two states' parabolas cross 0.18 eV up, which is the classical barrier to capture without light. Any error in HSE06's gap passes into these energies. Stiff modes rule the phonons' mean energy, so the Huang–Rhys factor is a lower bound. In our tests in GaN, this method's emission peaks were 0.15 to 0.9 eV too low.", "Much of the conduction-band bottom lies on La, whose 4f levels r²SCAN+rVV10 misplaces, so the defect's levels are less sure than usual.", "The remaining notes are on the crystal's structure and ground state.", "Learned potentials relaxed some other structures of this formula and put them higher, and DFT didn't calculate them, so one may still be lower."]}, "run_times": {"this_property": ["Our DFT code, r²SCAN single point, 2 runs (20 atoms): 29 s (24 k-points) and 52 s (80 k-points) on 4 vCPUs (AMD EPYC).", "Our DFT code, r²SCAN single point with band energies (20 atoms, 24 k-points, bands at 44 k-points): 15 s on 16 vCPUs (AMD EPYC).", "Our DFT code, r²SCAN single point with band energies (20 atoms, 24 k-points, bands at 4 k-points): 21 s on 4 vCPUs (AMD EPYC).", "Our DFT code, HSE06 single point with band energies (20 atoms, 30 k-points, bands at 1 k-point): 2.1 min on 32 vCPUs (AMD EPYC).", "Our DFT code, r²SCAN single point with band energies (20 atoms, 40 k-points, bands at 4 k-points): 22 s on 4 vCPUs (AMD EPYC).", "Our DFT code, r²SCAN DFPT Γ-point phonons, permittivity and Born charges with their ground state (20 atoms, 40 k-points, further k-points of its own for the field's response): 1.7 min on 16 vCPUs (AMD EPYC).", "pydefect, finite-size charge corrections, 16 runs: 2 to 5 s each on 4 vCPUs (AMD EPYC), summing to 42 s.", "Its runs, timed or not, include those on the perfect crystal, and any on an element, but not those behind its hull of competing phases."]}}